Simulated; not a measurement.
{"formula": "Hf2Cr3Ir", "space_group": "P6_3/mmc", "property": "magnetic moments under pressure", "method": {"name": "r²SCAN, from cells of slightly less and more volume with the shape and atoms relaxed, at 0 K", "program": "dft", "known_error": "In our tests of r²SCAN on three strongly magnetic metals, the net moment's fall with pressure was within 12% of the measured one in two of them, but three times too small in YFe₂, and in 29 crystals whose d ln m/d ln V was 1 or more, another meta-GGA found no magnetic order in half, and typically differed by a factor of two in the rest."}, "notes": ["r²SCAN can give V, Cr or Mn moments that are too large, or that the real metal lacks, and may then make it far too soft. In one test, on ten metals in which a third or more of the atoms were of those elements and had at least 1 μB, three bulk moduli were 24 to 43% below the measured ones, and the rest within 18%.", "The values leave out spin–orbit coupling.", "The remaining notes are on the crystal's structure and ground state.", "r²SCAN puts the magnetic metals Cr, Fe and Co too low in energy beside many of their compounds, so one that has been made can seem unstable, most of all where that element is among its competing phases.", "A non-collinear magnetic order, of which none was calculated, may be lower.", "r²SCAN can give a metal moments that are too large, or that the real one lacks, and can choose the wrong order."], "caution": "The crystal's structure or ground state is in some doubt; see the notes after the results.", "values": {"log_moment_slope_with_log_volume": 3.4, "hydrostatic_bulk_modulus_GPa": 133}, "structure": {"cell": {"a": 5.05, "c": 8.583}, "sites": [["Hf", "4f", "1/3", "2/3", 0.0656], ["Cr", "6h", 0.8279, 0.6558, 0.25], ["Ir", "2a", 0, 0, 0]], "relaxed_in": "r²SCAN", "starting_structure": "a calculated one, made by putting other elements into a structure from the Materials Project or the Crystallography Open Database and relaxing it with the learned potential PET-OMat"}, "ground_state": {"method": "r²SCAN", "program": "dft", "energy_above_hull_meV_per_atom": 106, "magnetic_order": "ferrimagnetic"}, "notes_on_the_results": {"notes": ["With 2% less and more volume (steps of 0.02 in ln V), and the shape and atoms relaxed, in the same magnetic order, the pressure changes by +2.84 and −2.47 GPa, which is a bulk modulus of 133 GPa. Each 1% of volume changes a by 0.38% and c by 0.23%.", "The integral of the spin density's size, which is 1.33 μB per atom, changes by −6.74% when squeezed and by +6.86% when stretched, so d ln m/d ln V is 3.40. The net moment changes by −0.109 and +0.174 μB per formula unit.", "The remaining notes are on the crystal's structure and ground state.", "In its magnetic order, a distortion strains the crystal by up to 2.6% and shifts atoms by up to 0.03 Å, which is averaged out in the structure that is given."]}, "run_times": {"this_property": ["r²SCAN relaxation in a fixed cell, 8 runs (12 atoms, 500 k-points, spin-polarised): from 62 s (2 steps) to 1.9 min (4 steps) on 16 vCPUs (Intel Xeon), summing to 12 min."]}}